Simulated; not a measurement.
{"step": "SiHI3* → SiI3* + H*", "face": "NiSi(111)", "about": "Part of a network of reactions for the thermal atomic layer deposition of NiSi on itself. The slab was cut from the crystal at rev-vdW-DF2's lattice (a = 5.156, b = 3.364, c = 5.600 Å), and is 8.2 Å thick, with its lowest 57% of atoms held and Ni and Si outermost. In rev-vdW-DF2 it had the lowest surface energy, by only 1 to 3%, of 39 endings of 9 low-index faces that aren't polar, each in its smallest cell, at chemical potentials midway between those of the film's equilibria with its two neighbouring solids. In rev-vdW-DF2's tests of this slab with Cl, CO and an adatom, a finer k-mesh than the energies' moved an energy of adsorption by up to 0.01 eV (0.8%), a wider cell (where the site was the same) by 0.009 eV (0.7%), and more held layers by 0.03 eV (2.3%), where the percentages are of those energies' mean size.", "method": "Plane-wave PAW DFT in our DFT code. rev-vdW-DF2 made the structures and vibrations, from starts that learned potentials proposed, and r²SCAN+rVV10, optB88-vdW and RPBE are single points on those structures. optB88-vdW is close kin to rev-vdW-DF2, so their agreement shows little, and RPBE has no dispersion, so it binds large fragments too weakly. A star marks what is adsorbed. Each fragment is alone in its cell on a clean face, where a film that grows is crowded and rough. Energies are electronic, with no zero-point energy unless they say so. The slab is Ni42Si48, with its lowest 51 atoms held, in a cell of 1.16 nm² by 25 Å, with a dipole correction. Its k-mesh is 2×2 shifted for structures and 3×3 shifted for energies, which are extrapolated from a Gaussian smearing of 0.2 eV. Each energy had a search for lower electronic states. rev-vdW-DF2's also tested for a magnet, and the other methods have spin only where it found one. Wavenumbers are with the slab held still, so by the reduced mass the stretch of a bond to one of its atoms is too low, by up to about half where that atom is much the lighter. Reactants and products are each at their lowest found, and apart, from runs that aren't among those timed here. For a metal complex that any cycle doses, a whole silane, H2, O2, O3 and N2O, that is only among the forms in which it lands from the gas. Free molecules and solids were relaxed in rev-vdW-DF2 too, in cells and meshes of their own, and each method has one cutoff for them and the slab. Atoms count as bonded within 1.22 times the sum of their covalent radii plus 0.1 Å, and hollows of different stacking aren't told apart.", "search": "The learned potential PET-MAD began 18 scans and 40 guesses with the bonds half made, and refined the lowest, which it also tried at 24 other places. Another learned potential climbed from 32 copies of the lowest tops. DFT tried 1 of the lowest paths, and a lower one may exist. Moves between sites and conformers are taken to be faster than the step. One calculator jumped between all these structures, which is the likely cause of any warning on its trajectory's energy.", "known_errors": ["Against 15 barriers of small molecules on Ru, Rh, Ir and NiAl, derived from measurements (three are those of functionals that match molecular beams, one of them RPBE), the mean absolute error was 0.41 eV (46% of the mean size) in rev-vdW-DF2, 0.50 (55%) in r²SCAN+rVV10, 0.35 (39%) in optB88-vdW and 0.16 (18%) in RPBE. On average rev-vdW-DF2 put the 7 from the gas 0.56 eV (77%) too low, the 5 splittings on the surface 0.29 eV (31%) too low and the 3 recombinations 0.28 eV (22%) too high. In rev-vdW-DF2, 29 differences between them of over 0.2 eV (0.87 on average) were 58% off, and 86% had the right sign. So rev-vdW-DF2 missed our pass mark (0.2 eV and 25%, with differences under 50% off and 85% right in sign). RPBE met it. Trends between faces are barely tested. No measured case had a halogen, a precursor or a large ligand, or was on Mo or a silicide.", "A random 162 steps were searched again on PET-MAD alone, about three times as hard and from another seed. In rev-vdW-DF2 its top was over 0.1 eV lower (about 14% of a typical barrier) in 24, and that much higher in 11. Only 10 of the lower ones were converged saddles that lead to the products, and those were at most 0.5 eV lower.", "As a test of the program alone, VASP made r²SCAN+rVV10 single points on the same structures for 1099 steps of smaller fragments without spin. Its barriers differed from our DFT code's by a mean 0.004 eV (0.6% of their mean size), and by at most 0.03."], "outcome": "The top is a saddle that was converged on DFT's forces, with a negative curvature along its mode. DFT relaxations from its two sides gave the structures before and after it. Those could stop at 0.05 eV/Å, so either may be a shelf and no true minimum.", "top_above_the_reactants_eV": {"rev-vdW-DF2": 0.08, "r²SCAN+rVV10": 0.09, "optB88-vdW": 0.12, "RPBE": 0.19, "range": "0.11 eV, 92% of their mean size (0.04 eV without RPBE)"}, "top_above_the_free_molecule_eV": {"rev-vdW-DF2": -0.72, "r²SCAN+rVV10": -0.73, "optB88-vdW": -0.74, "RPBE": 0.45, "range": "1.19 eV, 180% of their mean size (0.02 eV without RPBE)", "signs": "differ, but only by RPBE's"}, "reaction_energy_eV": {"rev-vdW-DF2": -1.52, "r²SCAN+rVV10": -1.69, "optB88-vdW": -1.49, "RPBE": -1.31, "range": "0.38 eV, 25% of their mean size (0.20 eV without RPBE)", "signs": "agree"}, "rates": {"about": "By transition-state theory, at kT/h over the highest in free energy of the top and the two sides, with no tunnelling, diffusion or count of equivalent paths. Where two fragments meet, a constant is per site, and is to be multiplied by both coverages. The adsorbate's atoms vibrate harmonically on a rigid slab, with imaginary modes and those under 50 cm⁻¹ raised to that, which understates the entropy of what is loosely bound.", "°C": [200, 300, 400], "forward": {"rev-vdW-DF2_zero_point_change_to_the_top_eV": -0.01, "rev-vdW-DF2_prefactor_over_the_top_at_300_°C_per_s": "3.2e+12", "log10_rate_constant_per_s": {"rev-vdW-DF2": [11.8, 11.9, 12.0], "r²SCAN+rVV10": [11.7, 11.8, 12.0], "optB88-vdW": [11.3, 11.5, 11.7], "RPBE": [10.7, 11.0, 11.2], "range": [1.1, 0.9, 0.8], "range_without_RPBE": [0.5, 0.4, 0.3]}}, "backward": {"rev-vdW-DF2_zero_point_change_to_the_top_eV": -0.03, "rev-vdW-DF2_prefactor_over_the_top_at_300_°C_per_s": "4.8e+12", "log10_rate_constant_per_s": {"rev-vdW-DF2": [-4.1, -1.1, 0.9], "r²SCAN+rVV10": [-6.0, -2.7, -0.4], "optB88-vdW": [-4.2, -1.3, 0.8], "RPBE": [-3.0, -0.3, 1.7], "range": [3.0, 2.4, 2.1], "range_without_RPBE": [1.9, 1.6, 1.3]}}, "from_the_gas": {"about": "Of an ideal gas that is trapped at every collision, and then either leaves or takes this step, on 15 sites a nm².", "collisions_per_site_and_s_at_10_Pa": [4000.0, 3600.0, 3300.0], "log10_chance_per_collision": {"rev-vdW-DF2": [0.0, 0.0, -0.1], "r²SCAN+rVV10": [0.0, 0.0, 0.0], "optB88-vdW": [0.0, 0.0, 0.0], "RPBE": [-9.6, -8.6, -7.9], "range": [9.6, 8.6, 7.9], "range_without_RPBE": [0.0, 0.0, 0.1]}}}, "in_rev-vdW-DF2": {"apart": {"SiHI3*": "I to 1 Si", "H*": "H to 1 Si", "SiI3*": "Si to 1 Ni; I to 1 Si"}, "along_the_path": {"before": {"eV_against_the_top_on_the_structures_mesh": -0.08, "parting_Si2–H3_Å": 1.55, "bonded": "I to 1 Si"}, "top": {"eV_against_the_top_on_the_structures_mesh": 0.0, "parting_Si2–H3_Å": 1.61, "bonded": "Si to 1 Ni; H to 1 Ni; I to 1 Si"}, "after": {"eV_against_the_top_on_the_structures_mesh": -1.23, "parting_Si2–H3_Å": 2.5, "bonded": "Si to 1 Ni and 1 Si; H to 1 Ni and 1 Si; I to 1 Si"}}, "at_the_top": {"bonds_to_the_slab_Å": {"Si2–Ni(s)": [2.79], "H3–Ni(s)": [1.62], "I4–Si(s)": [2.84]}, "own_bonds_Å": {"I1–Si2": 2.48, "Si2–H3": 1.61, "Si2–I4": 2.59, "Si2–I5": 2.5}, "bader_charge_e": -0.1, "bader_charges_e": {"I1": -0.4, "Si2": 1.41, "H3": -0.47, "I4": -0.31, "I5": -0.34}, "work_function_eV": {"clean": 4.92, "with_it": 4.63}, "d_band_centre_of_the_bonded_atoms_when_clean_eV": -2.02, "largest_move_of_a_slab_atom_Å": 0.15, "wavenumbers_cm-1": "90i 15 20 23 41 52 62 64 75 152 311 350 392 1093 1465", "structure_Å": "I1 0.00 0.00 4.53; Si2 0.60 1.47 2.61; H3 -0.07 0.64 1.40; I4 -0.96 3.54 2.63; I5 2.97 2.24 2.83; Ni(s) 0.36 0.99 -0.12; Si(s) -0.20 3.27 -0.10"}}, "notes": ["SiHI3* is taken as it lands from the gas, with no full bond from its Si to the slab. A form with one may be much lower, and may be the one in which it lands on another face.", "Past the top further bonds part, to give SiI2* + H* + I*, so the path doesn't end at the equation's products, and any backward rate follows only from detailed balance.", "In RPBE the reactant lies above the free molecule at this structure, so that method's rates here mean little."], "run_times": ["a search for a fragment's poses with the learned potential PET-MAD (95 atoms): 490 s on 16 vCPUs (AMD EPYC).", "a search for a step's saddles with the learned potential PET-MAD (95 atoms): 972 s on 16 vCPUs (AMD EPYC).", "rev-vdW-DF2 search for a saddle and its ends in our DFT code, with the learned potential PET-MAD choosing the steps (95 atoms): 383 s on 16 vCPUs (AMD EPYC).", "rev-vdW-DF2 relaxation of a slab in our DFT code (90 atoms): 40 s on 16 vCPUs (AMD EPYC).", "rev-vdW-DF2 single point on a slab in our DFT code, with a search for lower electronic states, 3 runs (90 to 95 atoms): 27 to 456 s each on 16 vCPUs (AMD EPYC).", "r²SCAN+rVV10 single point on a slab in our DFT code, with a search for lower electronic states, 2 runs (90 to 95 atoms): 126 to 192 s each on 16 vCPUs (AMD EPYC).", "optB88-vdW single point on a slab in our DFT code, with a search for lower electronic states, 2 runs (90 to 95 atoms): 44 to 163 s each on 16 vCPUs (AMD EPYC, Intel Xeon).", "RPBE single point on a slab in our DFT code, with a search for lower electronic states, 2 runs (90 to 95 atoms): 29 to 56 s each on 16 vCPUs (AMD EPYC).", "searches for saddles and their ends with a learned potential, and not DFT (95 atoms): 18 s on one shared H100.", "rev-vdW-DF2 force constants of an adsorbate by finite differences in our DFT code (95 atoms): 385 s on 16 vCPUs (AMD EPYC)."]}